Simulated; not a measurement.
{"formula": "CdCr2O4", "space_group": "Fd-3m", "property": "relaxed structure and ground state", "method": {"name": "LDA", "program": "dft", "in_general": "The crystal is relaxed with density functional theory in a plane-wave PAW code, using LDA, the local density approximation, with spin. DFT starts from a learned potential's guess (PET-MAD or PET-OMat) where that lies near the starting structure, and from the starting structure too where the guess goes far. A few collinear magnetic orders are tried wherever a moment survives, and the relaxation keeps the starting symmetry unless such an order lowers it. All this is at 0 K, for perfectly ordered crystals, without zero-point energy, spin–orbit coupling, a Hubbard U or long-range dispersion forces.", "caveats": ["Its PAW files were made for PBE, and in tests two programs' LDA formation energies typically differed by 0.01 eV per atom, and by 0.02 in oxides."]}, "structure": {"origin_choice": 2, "cell": {"a": 8.455}, "sites": [["Cd", "8a", 0.125, 0.125, 0.125], ["Cr", "16d", 0.5, 0.5, 0.5], ["O", "32e", 0.2686, 0.2686, 0.2686]], "relaxed_in": "LDA", "starting_structure": "a measured one from the Crystallography Open Database", "before_relaxation": {"space_group": "Fd-3m", "origin_choice": 2, "cell": {"a": 8.596}, "sites": [["Cd", "8a", 0.125, 0.125, 0.125], ["Cr", "16d", 0.5, 0.5, 0.5], ["O", "32e", 0.2646, 0.2646, 0.2646]]}}, "values": {"volume_Å3_per_atom": 10.79, "density_g_per_cm3": 6.16, "formation_energy_eV_per_atom": -1.904, "band_gap_eV": 1.02, "least_direct_gap_eV": 1.18, "magnetic_order": "antiferromagnetic", "net_spin_moment_μB_per_formula_unit": 0.0, "largest_atomic_spin_moment_μB": 2.27}, "measured": ["Measured at an unlisted temperature: a = 8.596 Å (Raccah et al., Journal of Applied Physics, 1966; COD 9012052). The relaxed volume is 4.8% smaller. In the measured cell, the relaxed fractional coordinates put every atom within 0.06 Å of its measured place."], "notes_on_the_results": {"notes": ["Relaxed CdCr₂O₄: space group Fd-3m, 14 atoms in the primitive cell, 10.79 Å³ per atom, 6.16 g/cm³", "Neighbours: Cd has 4 O at 2.10 Å [CdO₄ tetrahedron]. Cr has 6 O at 1.97 Å [CrO₆ octahedron, angles 80 to 100°]. O has 3 Cr at 1.97 Å and 1 Cd at 2.10 Å. The shortest Cr–Cr distance is 2.99 Å, Cd–Cr 3.51 Å and Cd–Cd 3.66 Å.", "Formation energy: −1.904 eV per atom, from hcp Cd (space group P6_3/mmc), bcc Cr (space group Im-3m) and O₂ molecules.", "Magnetism: antiferromagnetic, with no net moment. Spins are opposed in 2/3 of the Cr–Cr pairs at 2.99 Å. The spins form (210) layers 0.9 Å apart, two up and two down. The moments within atomic spheres, whose radii are about 0.4 of each atom's shortest bond and so grow with it, are Cr ±2.27 μB.", "This is the lowest state found from six collinear starts. On the structure relaxed from parallel spins, rougher runs with fewer k-points give the states these energies in meV per Cr, by the share of Cr–Cr pairs that are opposed: this order (2/3 at 3.00 Å and 1/3 at 5.19 Å), −30; 2/3 at 3.00 Å and 2/3 at 5.19 Å, −22; 1/3 at 3.00 Å and 2/3 at 5.19 Å, −17.7; half at 3.00 Å and half at 5.19 Å, −17.5; parallel, 0. With each relaxed and with the full k-points, this state lies 37 meV per Cr below parallel spins. The list leaves out the state without moments, which lies at +1079.", "This order strains the crystal by up to 0.9% and shifts atoms by up to 0.03 Å, which is averaged out in the structure above.", "Band gap (LDA): 1.02 eV, indirect. The least direct gap is 1.18 eV. That is in the zone of the magnetic cell, which is twice as large as the crystal's primitive cell and folds its bands."]}, "run_times": {"this_calculation": ["LDA single point, 12 runs: from 2 s (14 atoms, 5×5×5 k-mesh, light settings) to 40 s (28 atoms, 54 k-points, spin-polarised, light settings) on 4 vCPUs, summing to 2.5 min.", "LDA single point (28 atoms, 150 k-points, spin-polarised): 26 s on 16 vCPUs (AMD EPYC).", "LDA relaxation (14 atoms, 5×5×5 k-mesh, spin-polarised, 5 steps): 47 s on 4 vCPUs (Intel Xeon).", "LDA relaxation (28 atoms, 64 k-points, spin-polarised, 6 steps): 66 s on 16 vCPUs (AMD EPYC).", "LDA single point with band energies, 3 runs (28 atoms, 150 k-points, spin-polarised): from 22 s (bands at 12 k-points) to 63 s (bands at 65 k-points) on 16 vCPUs (AMD EPYC), summing to 2.0 min.", "Together these used 70 vCPU-minutes."]}}